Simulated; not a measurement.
{"material": "amorphous Hf₀.₈Si₀.₂O₂ on Si", "family": "amorphous insulators on silicon, germanium and other cubic channels", "design": {"channel": "Si", "host": "Hf", "guest": "Si", "share": 0.2, "nitrogen": 0}, "what": "one periodic stack of amorphous Hf₀.₈Si₀.₂O₂ and Si(001), with two interfaces", "formula": "Hf32O96Si96", "method": "A stack is periodic, with two abrupt interfaces on Si(001), and has no native oxide, interlayer, hydrogen or fixed charge. The insulator has just enough extra anions to take the electrons of the faces' cut bonds. The insulator was melted and quenched between the faces by the learned potential PET-MAD, with every mass set to 25 u, under restraints that keep the channel whole, its back bonds free of anions, the anions apart and the film unpolarised. Then r²SCAN relaxed it for up to about eight steps at one k-point, with the channel's inner planes held, and lined up the two sides by the potentials at their atoms. The insulator's edges are medians over 6 cells of the glass alone, which PET-MAD quenched and r²SCAN relaxed. They are from PBE0 with 1/ε∞ of exact exchange, in one snapshot of PET-MAD's zero-point and 300 K vibrations. The channel's edges are HSE06's at r²SCAN's lattice, with the valence edge raised as spin–orbit coupling raises r²SCAN's. The code is our DFT code, but for the channel's lattice and spin–orbit shift and the glass's ε∞, which are VASP's.", "check_against_measurements": {"summary": "This method failed its check, against internal photoemission from one group on 12 channels and photoemission from seven groups on silicon. Between channels, a change in the insulator's conduction edge over the channel's valence edge was 0.68 eV off (root mean square), where 0.5 was allowed and predicting no change gives 0.70. A change of insulator was 0.69 eV off for electrons, against 0.64, and 0.87 for holes, against 0.92. Without silica, both were about twice as far off as predicting no change. Against internal photoemission, the conduction edges of insulators other than silica lay 0.5 eV too low on silicon, on average, and 0.5 eV too high on germanium. Barriers for holes were 0.7 eV too high on average, and Al₂O₃'s and HfO₂'s on silicon 0.9 to 2.3 eV too high. Nine of the alloy channels weren't compared, SiGe among them. The channel's gap, which the barrier for electrons subtracts, is unchecked, as are the density, the permittivity and the bonds.", "properties": {}}, "caveats": ["The potential feels no long-range field, and it sets where the ions near the interface end up, and so the interface's dipole. Melting eight pairs again in r²SCAN moved their mean barriers by up to 0.7 eV, and the standard errors leave that out.", "A stack has a gap if r²SCAN gives it over 0.3 eV at its one k-point. The others are averaged in, and the mean is unsound if they are the majority.", "By our own rule, a cell is partly crystallised if its cations' strongest Bragg peak is over half a perfect crystal's. Glassy ones have 0.15 to 0.4 of it, and some lie between.", "The hybrid's gaps of these glasses can miss those of real films by about 2 eV either way. Silica's is 9.9 eV against a measured 8.9 (Afanas'ev and Stesmans, 2000)."], "against_photoemission": "This very pair wasn't compared. In the check's Hf₀.₇Si₀.₃O₂ on Si, the insulator's conduction edge over the channel's valence edge is 0.37 eV below the median of 2 series of measurements (whose values span 0.5 eV), and the barrier for holes is 1.20 eV above the median of 2 series of measurements (whose values span 0.6 eV). In the check's Hf₀.₉Si₀.₁O₂ on Si, the insulator's conduction edge over the channel's valence edge is 0.25 eV below one group's measured value, and the barrier for holes is 0.63 eV above one group's measured value. This design may miss by another amount.", "this_stack": {"electron_barrier_ev": 1.965, "hole_barrier_ev": 3.517, "r2scan_gap_at_one_k_point_ev": 1.143}, "mean_of_all_stacks": {"electron_barrier_ev": 1.78, "hole_barrier_ev": 3.702, "percent_with_a_gap": 90.0}, "partly_crystallised": false, "strongest_bragg_peak_of_the_cations": 0.217, "mean_atom_of_the_channel_faces": {"bonds_to_insulator_anions": 2.0, "bonds_to_insulator_cations": 0.0, "bonds_along_the_face": 0.0, "share_with_under_four_bonds": 0.0}, "largest_force_left_ev_angstrom": 0.06, "quench_ps": 13.8, "structure_from_learned_potential": {"lattice_angstrom": [[10.88, 0.0, 0.0], [0.0, 10.88, 0.0], [0.0, 0.0, 31.113]], "sites_fractional": [["Si", 0.029, 0.0106, 0.4355], ["Si", 0.2324, 0.2161, 0.435], ["Si", 0.9876, 0.4563, 0.4523], ["Si", 0.2626, 0.765, 0.4343], ["Si", 0.4772, 0.9698, 0.4355], ["Si", 0.7709, 0.2571, 0.4415], ["Si", 0.5211, 0.5102, 0.4362], ["Si", 0.7294, 0.7148, 0.4375], ["Si", 0.1229, 0.3689, 0.3979], ["Si", 0.3761, 0.1152, 0.3918], ["Si", 0.1303, 0.8748, 0.3891], ["Si", 0.3757, 0.6194, 0.3943], ["Si", 0.6308, 0.3661, 0.3953], ["Si", 0.8771, 0.1187, 0.396], ["Si", 0.6262, 0.8641, 0.3947], ["Si", 0.8864, 0.6111, 0.4008], ["Si", 0.9978, 0.2485, 0.3512], ["Si", 0.2512, 0.9994, 0.3467], ["Si", 0.9969, 0.7435, 0.3518], ["Si", 0.2456, 0.4962, 0.3519], ["Si", 0.5013, 0.248, 0.3507], ["Si", 0.7486, 0.9973, 0.3517], ["Si", 0.4972, 0.747, 0.3497], ["Si", 0.7545, 0.4983, 0.3522], ["Si", 0.125, 0.125, 0.306], ["Si", 0.375, 0.375, 0.306], ["Si", 0.125, 0.625, 0.306], ["Si", 0.375, 0.875, 0.306], ["Si", 0.625, 0.125, 0.306], ["Si", 0.875, 0.375, 0.306], ["Si", 0.625, 0.625, 0.306], ["Si", 0.875, 0.875, 0.306], ["Si", 0.0, 0.0, 0.2623], ["Si", 0.25, 0.25, 0.2623], ["Si", 0.0, 0.5, 0.2623], ["Si", 0.25, 0.75, 0.2623], ["Si", 0.5, 0.0, 0.2623], ["Si", 0.75, 0.25, 0.2623], ["Si", 0.5, 0.5, 0.2623], ["Si", 0.75, 0.75, 0.2623], ["Si", 0.125, 0.375, 0.2186], ["Si", 0.375, 0.125, 0.2186], ["Si", 0.125, 0.875, 0.2186], ["Si", 0.375, 0.625, 0.2186], ["Si", 0.625, 0.375, 0.2186], ["Si", 0.875, 0.125, 0.2186], ["Si", 0.625, 0.875, 0.2186], ["Si", 0.875, 0.625, 0.2186], ["Si", 0.0, 0.25, 0.1748], ["Si", 0.25, 0.0, 0.1748], ["Si", 0.0, 0.75, 0.1748], ["Si", 0.25, 0.5, 0.1748], ["Si", 0.5, 0.25, 0.1748], ["Si", 0.75, 0.0, 0.1748], ["Si", 0.5, 0.75, 0.1748], ["Si", 0.75, 0.5, 0.1748], ["Si", 0.125, 0.125, 0.1311], ["Si", 0.375, 0.375, 0.1311], ["Si", 0.125, 0.625, 0.1311], ["Si", 0.375, 0.875, 0.1311], ["Si", 0.625, 0.125, 0.1311], ["Si", 0.875, 0.375, 0.1311], ["Si", 0.625, 0.625, 0.1311], ["Si", 0.875, 0.875, 0.1311], ["Si", 0.9987, 0.9971, 0.0897], ["Si", 0.2537, 0.2527, 0.0867], ["Si", 0.9963, 0.5015, 0.0865], ["Si", 0.2531, 0.7513, 0.0886], ["Si", 0.4967, 0.0023, 0.0848], ["Si", 0.7484, 0.2549, 0.0885], ["Si", 0.5019, 0.4966, 0.0872], ["Si", 0.7517, 0.7519, 0.0857], ["Si", 0.1285, 0.3802, 0.0445], ["Si", 0.3822, 0.1404, 0.0389], ["Si", 0.1264, 0.8771, 0.0466], ["Si", 0.3794, 0.6273, 0.0458], ["Si", 0.6337, 0.3813, 0.042], ["Si", 0.8721, 0.1229, 0.0492], ["Si", 0.6258, 0.8768, 0.0413], ["Si", 0.8745, 0.6255, 0.0401], ["Si", 0.0058, 0.238, 0.0083], ["Si", 0.2195, 0.0337, 0.0062], ["Si", 0.0283, 0.732, 0.0018], ["Si", 0.2375, 0.5257, 0.0022], ["Si", 0.5396, 0.2458, 0.9933], ["Si", 0.735, 0.0273, 0.0014], ["Si", 0.5171, 0.7302, 0.9998], ["Si", 0.7295, 0.5241, 0.9933], ["O", 0.2483, 0.2173, 0.9002], ["O", 0.9225, 0.2948, 0.9719], ["O", 0.3578, 0.7807, 0.5762], ["O", 0.0518, 0.0843, 0.8208], ["O", 0.4834, 0.2688, 0.5327], ["O", 0.5281, 0.0524, 0.8129], ["O", 0.9845, 0.709, 0.842], ["Hf", 0.8273, 0.9707, 0.597], ["O", 0.9744, 0.4508, 0.7829], ["O", 0.3213, 0.5029, 0.7012], ["O", 0.372, 0.8643, 0.4539], ["Hf", 0.8125, 0.4136, 0.8076], ["Hf", 0.3998, 0.885, 0.5259], ["O", 0.7352, 0.0218, 0.8734], ["O", 0.9665, 0.5306, 0.6111], ["O", 0.6858, 0.121, 0.5893], ["Hf", 0.3798, 0.1555, 0.8631], ["O", 0.7736, 0.7718, 0.4835], ["O", 0.4415, 0.7924, 0.9608], ["Hf", 0.3598, 0.4335, 0.7617], ["O", 0.7391, 0.6721, 0.5593], ["Hf", 0.7117, 0.2445, 0.6419], ["Hf", 0.0877, 0.8323, 0.5184], ["O", 0.8761, 0.1332, 0.6503], ["O", 0.6607, 0.342, 0.7825], ["O", 0.0801, 0.4483, 0.6816], ["Hf", 0.3834, 0.1732, 0.6911], ["O", 0.4617, 0.4542, 0.4799], ["Hf", 0.0646, 0.6022, 0.7933], ["Si", 0.9722, 0.4165, 0.6462], ["O", 0.3395, 0.7143, 0.6571], ["O", 0.485, 0.0486, 0.7314], ["O", 0.9466, 0.9499, 0.7203], ["O", 0.3049, 0.2646, 0.477], ["O", 0.2982, 0.1008, 0.8082], ["O", 0.1885, 0.5673, 0.8411], ["Hf", 0.7772, 0.657, 0.8615], ["Si", 0.8814, 0.8772, 0.9296], ["Hf", 0.5285, 0.0081, 0.6244], ["Si", 0.4268, 0.7174, 0.6153], ["Hf", 0.6663, 0.5527, 0.6005], ["O", 0.0407, 0.475, 0.5007], ["O", 0.8451, 0.3689, 0.6652], ["O", 0.3779, 0.5567, 0.881], ["O", 0.7179, 0.9185, 0.5489], ["Hf", 0.6936, 0.7875, 0.6734], ["O", 0.4715, 0.5657, 0.7888], ["Hf", 0.507, 0.4411, 0.8983], ["Hf", 0.5985, 0.1329, 0.5287], ["O", 0.971, 0.9504, 0.8949], ["Hf", 0.8716, 0.1047, 0.8446], ["O", 0.0057, 0.2179, 0.7382], ["O", 0.0583, 0.451, 0.9157], ["O", 0.2094, 0.9781, 0.8781], ["O", 0.2863, 0.4285, 0.5368], ["O", 0.5481, 0.7749, 0.518], ["Hf", 0.6181, 0.6965, 0.7741], ["Si", 0.6925, 0.7818, 0.5274], ["Hf", 0.1232, 0.0986, 0.9159], ["O", 0.4467, 0.7951, 0.7794], ["O", 0.7879, 0.1162, 0.7811], ["O", 0.0292, 0.3047, 0.6143], ["O", 0.8533, 0.8199, 0.6386], ["O", 0.2459, 0.9825, 0.9581], ["O", 0.5114, 0.0199, 0.4841], ["Si", 0.0038, 0.1573, 0.6203], ["O", 0.7027, 0.1926, 0.7078], ["Hf", 0.8728, 0.1179, 0.7204], ["O", 0.2219, 0.8244, 0.8109], ["O", 0.4743, 0.3088, 0.8566], ["O", 0.5266, 0.1846, 0.6499], ["Si", 0.3838, 0.355, 0.5079], ["O", 0.2213, 0.492, 0.6173], ["Hf", 0.611, 0.18, 0.7645], ["O", 0.6915, 0.971, 0.6527], ["O", 0.1071, 0.1331, 0.9862], ["Si", 0.2249, 0.4383, 0.6649], ["Hf", 0.1981, 0.5608, 0.9068], ["Hf", 0.3412, 0.68, 0.8272], ["O", 0.5515, 0.7038, 0.7123], ["O", 0.4602, 0.0216, 0.898], ["O", 0.1852, 0.7246, 0.4762], ["O", 0.2759, 0.8552, 0.7245], ["O", 0.616, 0.6238, 0.9836], ["O", 0.6276, 0.6086, 0.4499], ["Hf", 0.5867, 0.9358, 0.857], ["Si", 0.9044, 0.8432, 0.7546], ["O", 0.2262, 0.342, 0.7868], ["O", 0.7118, 0.1951, 0.4843], ["O", 0.8152, 0.2784, 0.853], ["O", 0.3573, 0.0091, 0.6533], ["O", 0.2991, 0.487, 0.9568], ["O", 0.4501, 0.2848, 0.7399], ["Hf", 0.1461, 0.1816, 0.7763], ["O", 0.959, 0.852, 0.5677], ["O", 0.8691, 0.4991, 0.8637], ["O", 0.9747, 0.1887, 0.8972], ["O", 0.1063, 0.6716, 0.5594], ["O", 0.1063, 0.0845, 0.6469], ["O", 0.2372, 0.0824, 0.7284], ["O", 0.1284, 0.1169, 0.4507], ["O", 0.27, 0.2975, 0.6696], ["O", 0.9787, 0.8004, 0.9589], ["O", 0.6353, 0.1305, 0.9849], ["Hf", 0.193, 0.9447, 0.6738], ["O", 0.7252, 0.6194, 0.6539], ["O", 0.7599, 0.8026, 0.7387], ["O", 0.5149, 0.3226, 0.9498], ["O", 0.2083, 0.744, 0.9016], ["O", 0.5407, 0.8131, 0.6306], ["O", 0.9137, 0.9051, 0.8025], ["O", 0.6344, 0.5521, 0.878], ["O", 0.1099, 0.8041, 0.6489], ["Hf", 0.9939, 0.7226, 0.6119], ["O", 0.7764, 0.4698, 0.9482], ["Hf", 0.9028, 0.3667, 0.9117], ["Hf", 0.3634, 0.6943, 0.7187], ["Hf", 0.3377, 0.8687, 0.9145], ["O", 0.6685, 0.79, 0.8273], ["O", 0.9938, 0.7262, 0.7519], ["O", 0.4414, 0.8034, 0.865], ["Hf", 0.0704, 0.8768, 0.841], ["O", 0.8725, 0.3596, 0.4566], ["O", 0.2237, 0.9375, 0.5276], ["O", 0.251, 0.6123, 0.7665], ["O", 0.7502, 0.5883, 0.7969], ["O", 0.7868, 0.7825, 0.9084], ["O", 0.9897, 0.9288, 0.4765], ["O", 0.4751, 0.0152, 0.5639], ["O", 0.9567, 0.0922, 0.5775], ["Hf", 0.132, 0.4936, 0.5592], ["O", 0.6784, 0.3745, 0.6004], ["Hf", 0.3647, 0.9649, 0.7697], ["O", 0.8139, 0.9749, 0.9609], ["O", 0.4916, 0.5879, 0.6046], ["O", 0.1331, 0.6308, 0.9851]]}, "structure_after_r2scan": {"lattice_angstrom": [[10.88, 0.0, 0.0], [0.0, 10.88, 0.0], [0.0, 0.0, 31.113]], "sites_fractional": [["Si", 0.0266, 0.0172, 0.4328], ["Si", 0.2304, 0.2211, 0.4329], ["Si", 0.9836, 0.4638, 0.4482], ["Si", 0.2602, 0.7729, 0.4328], ["Si", 0.4753, 0.9765, 0.4331], ["Si", 0.7688, 0.2642, 0.4389], ["Si", 0.5185, 0.5168, 0.434], ["Si", 0.7254, 0.7214, 0.4367], ["Si", 0.1214, 0.3737, 0.3966], ["Si", 0.3745, 0.1209, 0.3903], ["Si", 0.1277, 0.8792, 0.3879], ["Si", 0.3725, 0.625, 0.3938], ["Si", 0.6279, 0.3714, 0.3941], ["Si", 0.8743, 0.1238, 0.3949], ["Si", 0.625, 0.8693, 0.3938], ["Si", 0.8841, 0.6179, 0.4006], ["Si", 0.9985, 0.25, 0.3503], ["Si", 0.2522, 0.0006, 0.346], ["Si", 0.9971, 0.7451, 0.3509], ["Si", 0.2465, 0.4981, 0.3511], ["Si", 0.5022, 0.2504, 0.3496], ["Si", 0.7493, 0.9993, 0.3507], ["Si", 0.4973, 0.7489, 0.3491], ["Si", 0.7548, 0.5009, 0.3515], ["Si", 0.125, 0.125, 0.306], ["Si", 0.375, 0.375, 0.306], ["Si", 0.125, 0.625, 0.306], ["Si", 0.375, 0.875, 0.306], ["Si", 0.625, 0.125, 0.306], ["Si", 0.875, 0.375, 0.306], ["Si", 0.625, 0.625, 0.306], ["Si", 0.875, 0.875, 0.306], ["Si", 0.0, 0.0, 0.2623], ["Si", 0.25, 0.25, 0.2623], ["Si", 0.0, 0.5, 0.2623], ["Si", 0.25, 0.75, 0.2623], ["Si", 0.5, 0.0, 0.2623], ["Si", 0.75, 0.25, 0.2623], ["Si", 0.5, 0.5, 0.2623], ["Si", 0.75, 0.75, 0.2623], ["Si", 0.125, 0.375, 0.2186], ["Si", 0.375, 0.125, 0.2186], ["Si", 0.125, 0.875, 0.2186], ["Si", 0.375, 0.625, 0.2186], ["Si", 0.625, 0.375, 0.2186], ["Si", 0.875, 0.125, 0.2186], ["Si", 0.625, 0.875, 0.2186], ["Si", 0.875, 0.625, 0.2186], ["Si", 0.0, 0.25, 0.1748], ["Si", 0.25, 0.0, 0.1748], ["Si", 0.0, 0.75, 0.1748], ["Si", 0.25, 0.5, 0.1748], ["Si", 0.5, 0.25, 0.1748], ["Si", 0.75, 0.0, 0.1748], ["Si", 0.5, 0.75, 0.1748], ["Si", 0.75, 0.5, 0.1748], ["Si", 0.125, 0.125, 0.1311], ["Si", 0.375, 0.375, 0.1311], ["Si", 0.125, 0.625, 0.1311], ["Si", 0.375, 0.875, 0.1311], ["Si", 0.625, 0.125, 0.1311], ["Si", 0.875, 0.375, 0.1311], ["Si", 0.625, 0.625, 0.1311], ["Si", 0.875, 0.875, 0.1311], ["Si", 0.9965, 0.9986, 0.089], ["Si", 0.2521, 0.254, 0.0864], ["Si", 0.9973, 0.5016, 0.0864], ["Si", 0.2535, 0.7482, 0.0883], ["Si", 0.4984, 0.9999, 0.0856], ["Si", 0.7471, 0.2555, 0.0892], ["Si", 0.4989, 0.4986, 0.0869], ["Si", 0.7511, 0.7522, 0.0854], ["Si", 0.1277, 0.3827, 0.0421], ["Si", 0.3813, 0.1348, 0.0411], ["Si", 0.123, 0.8708, 0.0474], ["Si", 0.3775, 0.6264, 0.0427], ["Si", 0.6296, 0.3795, 0.0433], ["Si", 0.8675, 0.1259, 0.0481], ["Si", 0.6235, 0.8751, 0.0402], ["Si", 0.873, 0.6235, 0.0402], ["Si", 0.0084, 0.2346, 0.0076], ["Si", 0.2228, 0.0232, 0.0092], ["Si", 0.0237, 0.7313, 0.0009], ["Si", 0.2339, 0.5278, 0.9978], ["Si", 0.5313, 0.2421, 0.9971], ["Si", 0.7294, 0.029, 0.0011], ["Si", 0.5172, 0.7287, 0.9968], ["Si", 0.7284, 0.5179, 0.9951], ["O", 0.2267, 0.2297, 0.9126], ["O", 0.9634, 0.2576, 0.9589], ["O", 0.3459, 0.8011, 0.5752], ["O", 0.0425, 0.0814, 0.8124], ["O", 0.4818, 0.2784, 0.53], ["O", 0.5195, 0.0558, 0.8079], ["O", 0.9979, 0.7196, 0.8382], ["Hf", 0.8208, 0.9787, 0.5954], ["O", 0.946, 0.4652, 0.7825], ["O", 0.3124, 0.5253, 0.6969], ["O", 0.3687, 0.874, 0.4515], ["Hf", 0.7876, 0.4234, 0.8083], ["Hf", 0.3917, 0.9013, 0.5237], ["O", 0.7278, 0.0315, 0.8702], ["O", 0.9645, 0.526, 0.6033], ["O", 0.6838, 0.1329, 0.5871], ["Hf", 0.3418, 0.1633, 0.8702], ["O", 0.7636, 0.7798, 0.4832], ["O", 0.4417, 0.788, 0.9563], ["Hf", 0.3494, 0.4466, 0.7568], ["O", 0.7235, 0.6788, 0.5587], ["Hf", 0.7044, 0.2556, 0.6396], ["Hf", 0.0811, 0.8435, 0.5164], ["O", 0.872, 0.1381, 0.6485], ["O", 0.6355, 0.3489, 0.7839], ["O", 0.0741, 0.4632, 0.6768], ["Hf", 0.3701, 0.1832, 0.6877], ["O", 0.4573, 0.4621, 0.4775], ["Hf", 0.0507, 0.611, 0.7898], ["Si", 0.9711, 0.4188, 0.6414], ["O", 0.3226, 0.7578, 0.6564], ["O", 0.4729, 0.0625, 0.7284], ["O", 0.9203, 0.9597, 0.7214], ["O", 0.3041, 0.269, 0.4748], ["O", 0.2897, 0.1266, 0.8092], ["O", 0.1813, 0.5751, 0.8362], ["Hf", 0.7221, 0.6522, 0.8675], ["Si", 0.8732, 0.8773, 0.9292], ["Hf", 0.5243, 0.0228, 0.6218], ["Si", 0.4131, 0.7396, 0.615], ["Hf", 0.6417, 0.5653, 0.6002], ["O", 0.0377, 0.4865, 0.4965], ["O", 0.8415, 0.3772, 0.6598], ["O", 0.3567, 0.5849, 0.88], ["O", 0.7053, 0.9266, 0.5483], ["Hf", 0.6831, 0.7995, 0.6726], ["O", 0.4512, 0.5833, 0.7846], ["Hf", 0.454, 0.449, 0.9087], ["Hf", 0.5953, 0.1419, 0.5262], ["O", 0.9635, 0.9547, 0.8962], ["Hf", 0.8639, 0.1071, 0.8387], ["O", 0.9986, 0.2301, 0.7338], ["O", 0.0449, 0.4625, 0.9066], ["O", 0.1999, 0.0093, 0.8806], ["O", 0.2817, 0.4358, 0.5337], ["O", 0.5355, 0.7837, 0.5169], ["Hf", 0.6027, 0.7139, 0.773], ["Si", 0.6801, 0.79, 0.5266], ["Hf", 0.0962, 0.114, 0.9227], ["O", 0.4323, 0.8105, 0.7749], ["O", 0.7753, 0.1288, 0.7778], ["O", 0.0326, 0.301, 0.6145], ["O", 0.8391, 0.8266, 0.6353], ["O", 0.2426, 0.9761, 0.9603], ["O", 0.5085, 0.0293, 0.4815], ["Si", 0.0047, 0.1546, 0.6207], ["O", 0.6949, 0.2107, 0.7053], ["Hf", 0.863, 0.1305, 0.7182], ["O", 0.2214, 0.8572, 0.809], ["O", 0.4294, 0.3222, 0.865], ["O", 0.5196, 0.1957, 0.6475], ["Si", 0.3801, 0.3625, 0.5053], ["O", 0.2168, 0.5093, 0.6132], ["Hf", 0.5972, 0.189, 0.7609], ["O", 0.6839, 0.9829, 0.6524], ["O", 0.1095, 0.1218, 0.994], ["Si", 0.2196, 0.4558, 0.6608], ["Hf", 0.1767, 0.5843, 0.9014], ["Hf", 0.3257, 0.6981, 0.8246], ["O", 0.5392, 0.716, 0.7096], ["O", 0.4474, 0.0329, 0.8981], ["O", 0.1849, 0.7363, 0.4758], ["O", 0.2583, 0.8748, 0.7229], ["O", 0.6182, 0.6203, 0.9821], ["O", 0.6249, 0.6141, 0.4486], ["Hf", 0.5735, 0.9542, 0.8558], ["Si", 0.8867, 0.8539, 0.7565], ["O", 0.2085, 0.3635, 0.7792], ["O", 0.7093, 0.2023, 0.4819], ["O", 0.8045, 0.2841, 0.8504], ["O", 0.3548, 0.0203, 0.6491], ["O", 0.2899, 0.4939, 0.95], ["O", 0.4401, 0.3001, 0.7349], ["Hf", 0.1361, 0.1957, 0.7732], ["O", 0.9427, 0.8553, 0.5633], ["O", 0.8336, 0.5088, 0.8658], ["O", 0.979, 0.1961, 0.8837], ["O", 0.0961, 0.6823, 0.5557], ["O", 0.105, 0.0765, 0.6468], ["O", 0.2347, 0.1037, 0.7288], ["O", 0.1262, 0.1222, 0.4486], ["O", 0.2659, 0.3155, 0.6657], ["O", 0.9692, 0.7981, 0.9584], ["O", 0.6302, 0.132, 0.9838], ["Hf", 0.1991, 0.9262, 0.6648], ["O", 0.7135, 0.6305, 0.6516], ["O", 0.7435, 0.81, 0.7396], ["O", 0.4925, 0.3229, 0.9558], ["O", 0.1895, 0.7701, 0.8938], ["O", 0.5343, 0.8262, 0.6281], ["O", 0.8937, 0.9111, 0.8049], ["O", 0.5955, 0.5506, 0.8918], ["O", 0.0897, 0.7997, 0.6423], ["Hf", 0.9711, 0.7221, 0.6062], ["O", 0.788, 0.451, 0.9536], ["Hf", 0.8967, 0.3662, 0.907], ["Hf", 0.3511, 0.7144, 0.7192], ["Hf", 0.3305, 0.8787, 0.9141], ["O", 0.643, 0.7972, 0.8292], ["O", 0.9742, 0.7364, 0.7505], ["O", 0.4259, 0.8217, 0.8617], ["Hf", 0.0683, 0.8895, 0.8422], ["O", 0.8698, 0.3662, 0.4545], ["O", 0.2153, 0.952, 0.5252], ["O", 0.2322, 0.6353, 0.7626], ["O", 0.7095, 0.5921, 0.802], ["O", 0.7774, 0.7839, 0.9079], ["O", 0.9839, 0.9355, 0.4735], ["O", 0.4683, 0.0304, 0.5613], ["O", 0.9587, 0.0914, 0.5771], ["Hf", 0.1268, 0.5056, 0.5549], ["O", 0.657, 0.3887, 0.6011], ["Hf", 0.3495, 0.9865, 0.7701], ["O", 0.8062, 0.9775, 0.9598], ["O", 0.4678, 0.6042, 0.6079], ["O", 0.1296, 0.6337, 0.9802]]}, "definitions": "The barrier for holes is the channel's valence edge less the insulator's, and that for electrons is the insulator's conduction edge less the channel's. By our own rule, the glass's valence edge passes over one filled level for every 20 anions, which in oxides usually puts it 0.2 to 0.7 eV under the highest, and with nitrogen can put it further. Its conduction edge passes over up to as many empty levels that are spread over fewer than ten atoms.", "run_times": ["r²SCAN and HSE06 on the channel's crystal in our DFT code (8 atoms): 26 s on 16 vCPUs (Intel Xeon).", "melt, quench and vibrations of the glass with PET-MAD, 6 runs (105 atoms): 2,193 to 2,435 s each on 4 vCPUs (AMD EPYC).", "r²SCAN relaxation of the glass in our DFT code, 6 runs (105 atoms): 224 to 977 s each on 16 vCPUs (AMD EPYC, Intel Xeon).", "levels of the glass in our DFT code, once with HSE06 and twice with dielectric-dependent PBE0, 6 runs (105 atoms): 405 to 776 s each on 16 vCPUs (AMD EPYC, Intel Xeon).", "melt and quench of the insulator on the channel with PET-MAD, 10 runs (224 atoms): 800 to 1,470 s each on 16 vCPUs (AMD EPYC, Intel Xeon).", "r²SCAN relaxation of the stack in our DFT code, 10 runs (224 atoms): 174 to 347 s each on 16 vCPUs (AMD EPYC, Intel Xeon)."]}